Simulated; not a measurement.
{"formula": "Mg6AgGa", "space_group": "I4/mmm", "property": "optical response and colour of a metal", "method": {"name": "r²SCAN", "program": "dft", "known_error": "In our tests on 21 metals, its reflectance near 633 nm missed the measured one by 4 percentage points in the median, but by 19 to 28 in copper, TiN and AuAl₂, and in an earlier test by 38 in VN."}, "notes": ["The spectrum is that of independent particles, without local fields or spin–orbit coupling. The free electrons' damping isn't calculated, but taken as 0.1 eV. The transitions between bands are smeared by 0.1 eV, and their lifetimes, which would smooth peaks and dips, are left out.", "A reflectance is a flat surface's at normal incidence, and the colour is that of its mirror reflection in daylight. They and ε are means over polarisations. The film is free-standing and has that mean ε, and the sunlight is AM1.5G. The sphere is far smaller than the wavelength, and a value for a range is a mean over photon energy.", "The lowest plasmon is taken as the first energy at which ε₁ rises through zero with an ε₂ under 2, or under 5 if that zero is sharp. The strongest peak of energy loss can lie far higher. Over 8 eV ε₁ often grazes zero, so the plasmon can be many eV wide, and another zero could have counted. Its energy hasn't been tested against measurement."], "values": {"unscreened_plasma_energy_of_free_electrons_eV": 7.08, "least_unscreened_plasma_energy_over_polarisations_eV": 6.95, "polarisation_of_plasmon_and_onset": "none, as they are those of the mean ε", "lowest_plasmon_eV": 11.24, "interband_onset_eV": null, "reflectance_percent": {"450 nm": 88, "550 nm": 88, "633 nm": 87, "650 nm": 87}, "permittivity_at_633_nm": {"ε1": -33, "ε2": 16}, "interband_ε2": {"0.5 eV": 106, "0.75 eV": 95, "1 eV": 50, "1.25 eV": 34, "1.5 eV": 41, "2 eV": 14, "3 eV": 3.6, "5 eV": 1.0}, "plasmonic_quality_−ε1/ε2_at_633_nm": 2.1, "colour_CIELAB": {"L*": 95, "a*": 0, "b*": 0, "C*": 0}, "sunlight_absorbed_by_an_opaque_piece_percent": 14, "daylight_through_a_10_nm_film_percent": 19, "width_of_hyperbolic_range_eV": 0.0, "absorption_of_a_small_sphere_in_water_um2_per_um3": {"400 to 700 nm": 5.6, "700 to 1350 nm": 1.8}, "mean_interband_ε2_from_800_to_2500_nm": 62}, "structure": {"cell": {"a": 4.537, "c": 15.947}, "sites": [["Mg", "4e", 0, 0, 0.2492], ["Mg", "8g", 0, 0.5, 0.1102], ["Ag", "2a", 0, 0, 0], ["Ga", "2b", 0, 0, 0.5]], "relaxed_in": "r²SCAN", "starting_structure": "a calculated one from the Alexandria database"}, "ground_state": {"method": "r²SCAN", "program": "dft", "energy_above_hull_meV_per_atom": 61, "magnetic_order": "none"}, "notes_on_the_results": {"notes": ["The free electrons' plasma energy is 7.08 eV (6.9 across c and 7.3 along c). With the transitions between bands, the lowest plasmon lies at 11.24 eV, where the mean ε₁ rises through zero and ε₂, with the free electrons' part, is 0.35.", "The mean ε₂ of the transitions between bands is already over 1 at 0.3 eV, the lowest energy that is looked at, so no onset is given. A clear window, in which it stays under 1 just above the plasmon, is looked for only where the plasmon lies under 5 eV.", "At 633 nm, depending on the polarisation, it reflects 86% across c and 89% along c, a contrast of 3 points.", "The absorption of a small sphere of it in water has no strong, clear peak between 0.5 and 5 eV, but rises to 422 μm² per μm³ by 5 eV. The sphere's plasmon needs ε₁ near −3.5 and a small ε₂."]}, "run_times": {"this_property": ["r²SCAN single point with independent-particle optics (8 atoms, 400 k-points, 200-point k-mesh for the optics, 97 bands, k·p interpolation between the k-points): 54 s on 4 vCPUs (AMD EPYC)."]}}